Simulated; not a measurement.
{"what": "The passage of one Bi atom through monolayer 1H-MoS₂ with Re in place of one Mo.", "series": ["Metals through monolayer 1H-MoS₂ with Re in place of one Mo (the metal changes)", "Bi through openings in monolayer 1H-MoS₂ (the opening changes)"], "method": "Plane-wave PAW DFT in our DFT code, with a smooth cutoff about 450 eV, Gaussian smearing of 0.01 eV, a dipole correction and a search for lower electronic states at each minimum and top. Structures, and every value that names no other method, are from r²SCAN+rVV10 on Γ alone, at its own lattice constant. The values of HSE06+rVV10, rev-vdW-DF2, RPBE are single points at those structures, and not their own minima or saddles. HSE06's rVV10 has our DFT code's own fitted damping. RPBE has no dispersion. Each value under energies includes the change that r²SCAN+rVV10 gave on a Γ-centred 3×3 k-mesh. The periodic cell is neutral, with one guest, and the sheet free-standing, with no substrate, metal film or field. Energies are static, with no zero-point or thermal terms, and with collinear spin and no spin–orbit coupling.", "search": "The learned potential PET-MAD-S 1.6 proposed the structures: it dropped the atom on up to ten spots of each face (or of one, where they're alike) and put it at 16 random places in the sheet, all within 2.4 Å of the defect's middle, and relaxed 6 ways through, of which 2 had their minima relaxed in DFT. The minima and tops given here were then relaxed in r²SCAN+rVV10, with every atom free and the cell fixed, the tops by a climbing elastic band. The atom was also dropped into the widest channel in r²SCAN+rVV10 itself. The path is the lowest over all those hops, which may be joined through copies by symmetry. Hops that looked far lower than the highest weren't climbed. No path was tried on which the atom stays behind in place of one of the sheet's, so a lower route may exist. The landings and the path were chosen on the coarser k-mesh. In choosing the deepest minimum, one more within 0.15 eV of the lowest was also compared on the finer one.", "lab_check": "The barriers are unchecked, as we found no measured one for a metal's passage through a known opening. Against related measurements, mostly on supported sheets or bulk crystals, r²SCAN+rVV10 missed two of our marks. Taking a top under the free atom's energy plus 0.3 eV as passable, it gave 4 of 5 reported outcomes (3 of them inferred with DFT's help), but not the only one that was blocked, Au at bilayer silica. For K on graphene it gave a binding 46% (0.46 eV) stronger, and a height just over 7% lower, than those on graphite, against marks of 25% and 7%. It met our marks on 6 bond lengths in graphene's holes (1.2% off on average; 4 are EXAFS fits of N-doped carbon powders) and on adatoms' sites and magnetism (5 of 6 right, but not Co's site).", "known_errors": "The search can miss a lower path or minimum. A second one, with other random starts and twice the effort, moved 5 of 58 random cases' barriers by over 0.1 eV: one down by 0.4 eV (53%), and four up by 8 to 14%. Another learned potential led DFT to a barrier over 0.1 eV lower in 2 of 27 (by 4 to 5%), and to such a deeper minimum in 1 of 28 (by 7% of its binding). Cells about twice as large moved 10 barriers by 0.05 eV on average (1.5% of their mean, but 45% of the smallest), and their binding energies by up to 7%, though the cases that depend most on the k-mesh weren't among them. In 4 cases VASP, on the same structures, differed by up to 0.02 eV in the barrier (at most 8%) and up to 0.13 eV in the binding energy (29% of that one).", "definitions": "A minimum counts if the guest has pulled none of the sheet's atoms from its place and lies within 3.2 Å of the defect's axis, or else only where no other was found. A landing is the lowest such one that an atom dropped from that side relaxed into, which can lie within the sheet, or at which the proposed paths stopped at over 2.1 Å from the middle on that side, if the way from there has the same top. A barrier is the path's top over that landing, so it leaves out the energy to get away again afterwards. The binding energy is the free atom's and the empty sheet's, less that of the deepest minimum that counts, which needn't lie on the path. A height is over the sheet's middle plane, as that lies about the atom. The solid metal is rhombohedral Bi.", "doubts": ["Some of these results are doubtful; see the notes after them."], "empty_sheet": {"cell": "Mo26S54Re1", "unstrained_lattice_constant_A": 3.172, "faces_are_alike": true, "widest_straight_channel_radius_to_the_nuclei_A": 1.83, "cell_moment_muB": {"r²SCAN+rVV10": 1.0, "HSE06+rVV10": 1.0, "rev-vdW-DF2": 1.0, "RPBE": 1.0}, "about_the_moments": "On the finer k-mesh r²SCAN+rVV10 gives the cell 0.78 μB, so these moments, and the splitting of any levels, come partly from the coarser one.", "highest_filled_and_lowest_empty_level_from_the_upper_vacuum_eV": {"r²SCAN+rVV10": [-4.59, -4.41], "HSE06+rVV10": [-4.72, -4.29]}, "about": "This is the lowest form that was found from starts near the plain cut. One whose atoms have hopped to other sites could be lower.", "largest_move_as_the_opening_relaxed_A": 0.03}, "free_atom_moment_muB": {"r²SCAN+rVV10": 3.0, "HSE06+rVV10": 3.0, "rev-vdW-DF2": 3.0, "RPBE": 3.0}, "outcome": "In r²SCAN+rVV10 the cell's moment is 2 μB at the upper landing and 0 at the top, so the barrier assumes that the spin changes freely on the way.", "energies": {"barrier_from_above_eV": {"r²SCAN+rVV10": 6.73, "HSE06+rVV10": 5.98, "rev-vdW-DF2": 6.21, "RPBE": 6.89}, "binding_energy_eV": {"r²SCAN+rVV10": 0.44, "HSE06+rVV10": 0.47, "rev-vdW-DF2": 0.96, "RPBE": 0.21}, "top_over_the_free_atom_eV": {"r²SCAN+rVV10": 6.4, "HSE06+rVV10": 5.6, "rev-vdW-DF2": 5.77, "RPBE": 6.92}, "top_over_the_deepest_minimum_eV": {"r²SCAN+rVV10": 6.83, "HSE06+rVV10": 6.07, "rev-vdW-DF2": 6.73, "RPBE": 7.13}, "deepest_minimum_over_the_solid_metal_eV": {"r²SCAN+rVV10": 2.11}, "top_over_the_solid_metal_eV": {"r²SCAN+rVV10": 8.94}, "deepest_minimum_over_an_adatom_on_the_perfect_sheet_eV": {"r²SCAN+rVV10": -0.11, "HSE06+rVV10": -0.1, "rev-vdW-DF2": -0.56, "RPBE": -0.26}, "top_over_an_adatom_on_the_perfect_sheet_eV": {"r²SCAN+rVV10": 6.72, "HSE06+rVV10": 5.97, "rev-vdW-DF2": 6.17, "RPBE": 6.87}}, "agreement": {"barrier_from_above": "The 4 functionals span 0.91 eV (14% of r²SCAN+rVV10's value), and agree on the sign.", "binding_energy": "The 4 functionals span 0.75 eV (170% of r²SCAN+rVV10's value), and agree on the sign.", "top_over_the_free_atom": "The 4 functionals span 1.32 eV (21% of r²SCAN+rVV10's value), and agree on the sign."}, "rates": {"about": "log₁₀ of the passages a second of an atom at the upper landing, by Arrhenius's law with an assumed, and not calculated, attempt frequency of 10¹³ per second. It leaves out getting away on the far side, and the atom's leaving by easier ways.", "at_100_C": {"r²SCAN+rVV10": -77.9, "HSE06+rVV10": -67.8, "rev-vdW-DF2": -70.9, "RPBE": -80.1, "spread_in_decades": 12.3}, "at_400_C": {"r²SCAN+rVV10": -37.4, "HSE06+rVV10": -31.8, "rev-vdW-DF2": -33.5, "RPBE": -38.6, "spread_in_decades": 6.8}}, "landing_from_above": {"height_A": 4.48, "nearest_neighbours_A": {"S": [3.45, 3.45, 3.5]}, "guest_hirshfeld_moment_muB": 2.54, "guest_bader_charge_e": 0.16, "largest_move_of_a_sheet_atom_A": 0.01, "cell_moment_muB": {"r²SCAN+rVV10": 2.0, "HSE06+rVV10": 2.0, "rev-vdW-DF2": 2.0, "RPBE": 2.0}, "about_the_moments": "On the finer k-mesh r²SCAN+rVV10 gives the cell 2.22 μB, so these moments, and the splitting of any levels, come partly from the coarser one.", "highest_filled_and_lowest_empty_level_from_the_upper_vacuum_eV": {"r²SCAN+rVV10": [-4.5, -4.3], "HSE06+rVV10": [-4.66, -4.2]}}, "deepest_minimum": {"height_A": 3.98, "nearest_neighbours_A": {"S": [2.41]}, "guest_hirshfeld_moment_muB": 0.0, "guest_bader_charge_e": 0.25, "largest_move_of_a_sheet_atom_A": 0.08, "cell_moment_muB": {"r²SCAN+rVV10": 0.0, "HSE06+rVV10": 0.0, "rev-vdW-DF2": 0.0, "RPBE": 0.0}, "highest_filled_and_lowest_empty_level_from_the_upper_vacuum_eV": {"r²SCAN+rVV10": [-4.78, -4.39], "HSE06+rVV10": [-4.83, -4.23]}}, "top_of_the_path": {"height_A": 1.13, "nearest_neighbours_A": {"S": [2.49, 2.69], "Re": [2.71], "Mo": [2.94, 2.94]}, "guest_hirshfeld_moment_muB": 0.0, "guest_bader_charge_e": 0.92, "sheet_bonds_opened": ["Mo–Re from 3.18 to 4.83 Å", "Mo–Re from 3.18 to 4.83 Å", "Re–S from 2.38 to 5.19 Å", "Re–S from 2.38 to 3.66 Å"], "sheet_bonds_made": ["Re–S from 3.99 to 2.42 Å", "Re–S from 3.99 to 2.57 Å"], "largest_move_of_a_sheet_atom_A": 1.55, "cell_moment_muB": {"r²SCAN+rVV10": 0.0, "HSE06+rVV10": 0.0, "rev-vdW-DF2": 0.0, "RPBE": 0.0}, "highest_filled_and_lowest_empty_level_from_the_upper_vacuum_eV": {"r²SCAN+rVV10": [-5.13, -4.79], "HSE06+rVV10": [-5.38, -4.68]}, "energy_of_bending_the_sheet_alone_eV": 8.56}, "path": {"about": "From above to below, in r²SCAN+rVV10, without the finer mesh. Energies count from the landing from above, and the images' include the smearing's entropy.", "steps": [{"minimum_eV": 0.0, "height_A": 4.48, "nearest_neighbours_A": {"S": [3.45, 3.45, 3.5]}}, {"hop": "not climbed, as it looked far lower than the highest"}, {"minimum_eV": 0.03, "height_A": 3.98, "nearest_neighbours_A": {"S": [2.41]}}, {"hop": "climbed", "top_eV": 6.82, "images_height_A": [3.98, 3.93, 3.69, 3.01, 2.33, 1.94, 1.13, 0.43, -0.01], "images_eV": [0.03, 0.3, 0.95, 1.55, 2.88, 5.41, 6.82, 6.65, 6.59], "images_cell_moment_muB": [0.0, 0.0, 2.0, 0.0, 0.0, 0.0, 0.0, 0.0, 0.0]}, {"minimum_eV": 6.59, "height_A": -0.01, "nearest_neighbours_A": {"S": [2.5, 2.5], "Re": [2.53], "Mo": [2.68, 2.68]}}, {"hop": "a copy of another by symmetry", "top_eV": 6.82, "images_height_A": [0.01, -0.43, -1.13, -1.94, -2.33, -3.01, -3.69, -3.93, -3.98], "images_eV": [6.59, 6.65, 6.82, 5.41, 2.88, 1.55, 0.95, 0.3, 0.03], "images_cell_moment_muB": [0.0, 0.0, 0.0, 0.0, 0.0, 0.0, 2.0, 0.0, 0.0]}, {"minimum_eV": 0.03, "height_A": -3.98, "nearest_neighbours_A": {"S": [2.41]}}, {"hop": "not climbed, as it looked far lower than the highest"}, {"minimum_eV": 0.0, "height_A": -4.48, "nearest_neighbours_A": {"S": [3.45, 3.45, 3.5]}}], "crosses_this_far_from_the_axis_A": 0.9, "higher_paths_tops_eV": [7.19]}, "structures": {"about": "Cartesian positions in Å, from r²SCAN+rVV10, of the guest and of 24 of the sheet's atoms about its way.", "cell": [[14.276, 8.242, 0.0], [-14.276, 8.242, 0.0], [0.0, 0.0, 17.0]], "empty": ["Mo 3.18 0.01 0.00", "S -3.18 1.84 1.56", "S -3.18 1.84 -1.56", "Re 0.00 0.00 0.00", "S 1.57 -0.91 1.54", "S 1.57 -0.91 -1.54", "Mo -1.60 2.75 0.00", "S 0.00 1.81 1.54", "S 0.00 1.81 -1.54", "Mo 1.60 2.75 0.00", "S 3.18 1.84 1.56", "S 3.18 1.84 -1.56", "Mo -1.58 -2.76 0.00", "S 0.00 -3.67 1.56", "S 0.00 -3.67 -1.56", "Mo 1.58 -2.76 0.00", "S 3.17 -3.66 1.56", "S -3.17 -3.66 1.56", "S -3.17 -3.66 -1.56", "S -4.76 -0.91 1.56", "S -4.76 -0.91 -1.56", "Mo -3.18 0.01 0.00", "S -1.57 -0.91 1.54", "S -1.57 -0.91 -1.54"], "landing_from_above": ["Bi 0.00 -1.75 4.49", "Mo 3.18 0.02 -0.01", "S -3.18 1.84 1.56", "S -3.18 1.84 -1.56", "Re 0.00 -0.01 0.01", "S 1.57 -0.91 1.54", "S 1.57 -0.91 -1.54", "Mo -1.60 2.75 0.00", "S 0.00 1.81 1.54", "S 0.00 1.81 -1.53", "Mo 1.60 2.75 0.00", "S 3.18 1.84 1.56", "S 3.18 1.84 -1.56", "Mo -1.58 -2.76 0.00", "S 0.00 -3.67 1.56", "S 0.00 -3.67 -1.56", "Mo 1.58 -2.76 0.00", "S 3.17 -3.66 1.56", "S -3.17 -3.66 1.56", "S -3.17 -3.66 -1.55", "S -4.76 -0.91 1.55", "S -4.76 -0.91 -1.56", "Mo -3.19 0.02 -0.01", "S -1.57 -0.91 1.54", "S -1.57 -0.91 -1.54"], "deepest_minimum": ["Bi -1.40 -0.77 3.98", "Mo 3.16 0.00 -0.01", "S -3.18 1.82 1.56", "S -3.18 1.85 -1.58", "Re 0.05 0.03 -0.05", "S 1.54 -0.90 1.54", "S 1.59 -0.92 -1.58", "Mo -1.60 2.73 -0.01", "S -0.01 1.78 1.54", "S 0.00 1.84 -1.58", "Mo 1.58 2.74 -0.01", "S 3.17 1.83 1.55", "S 3.17 1.83 -1.56", "Mo -1.57 -2.78 -0.03", "S -0.01 -3.66 1.56", "S 0.02 -3.68 -1.58", "Mo 1.57 -2.75 -0.01", "S 3.16 -3.66 1.56", "S -3.15 -3.65 1.55", "S -3.18 -3.67 -1.57", "S -4.73 -0.90 1.55", "S -4.76 -0.92 -1.58", "Mo -3.19 0.03 -0.04", "S -1.57 -0.90 1.58", "S -1.56 -0.90 -1.54"], "top_of_the_path": ["Bi -0.68 -0.39 1.42", "Mo 3.58 -0.24 -0.09", "S -3.21 1.90 1.73", "S -3.14 1.70 -1.33", "Re 1.34 0.78 0.07", "S 2.04 -0.99 1.64", "S 1.65 -1.00 -1.44", "Mo -1.62 2.86 0.13", "S 0.16 2.26 1.64", "S -0.04 1.93 -1.44", "Mo 1.58 3.22 -0.09", "S 3.09 1.79 1.40", "S 3.05 1.76 -1.59", "Mo -1.77 -2.91 0.36", "S 0.04 -3.73 1.73", "S -0.10 -3.57 -1.33", "Mo 1.66 -2.83 0.13", "S 3.32 -3.73 1.58", "S -3.47 -3.92 1.66", "S -3.19 -3.64 -1.44", "S -5.13 -1.05 1.66", "S -4.75 -0.94 -1.44", "Mo -3.40 -0.08 0.36", "S -2.66 -1.54 2.42", "S -1.69 -0.97 -1.01"]}, "notes_on_the_results": {"doubts": ["The finer k-mesh moved r²SCAN+rVV10's binding energy from 0.33 to 0.44 eV, so it probably depends on the cell's size too."]}, "run_times": ["relaxation with r²SCAN+rVV10 in our DFT code (3 atoms): 6 s on 8 vCPUs (AMD EPYC).", "starting structures, relaxed by the learned potential PET-MAD-S 1.6 (81 atoms): 41 s on 4 vCPUs (AMD EPYC).", "r²SCAN+rVV10 relaxations in our DFT code, with searches for lower electronic states, 10 runs (81 to 82 atoms): 72 to 714 s each on 16 vCPUs (AMD EPYC, AMD EPYC 9755, Intel Xeon).", "a search for resting places and paths, by the learned potential PET-MAD-S 1.6 (82 atoms): 1,494 s on 8 vCPUs (Intel Xeon).", "r²SCAN+rVV10 climbing elastic band in our DFT code, with a search for lower electronic states at its top, 2 runs (82 atoms): 1,089 to 5,669 s each on 16 vCPUs (AMD EPYC, Intel Xeon).", "single points in our DFT code, with searches for lower electronic states, by r²SCAN+rVV10, rev-vdW-DF2, RPBE, 5 runs (1 to 82 atoms): 51 to 1,845 s each on 16 vCPUs (AMD EPYC, AMD EPYC 9755, Intel Xeon).", "HSE06+rVV10 single point in our DFT code, started from r²SCAN+rVV10's, with searches for lower electronic states, 3 runs (82 atoms): 41 to 81 s each on one H100.", "single points in our DFT code, with searches for lower electronic states, by r²SCAN+rVV10 (81 atoms): 587 s on 16 vCPUs (Intel Xeon).", "HSE06+rVV10 single point in our DFT code, started from r²SCAN+rVV10's, with searches for lower electronic states, 2 runs (1 to 81 atoms): 17 to 29 s each on one H200.", "r²SCAN+rVV10 relaxation of the solid metal in our DFT code (2 atoms): 22 s on 8 vCPUs (AMD EPYC)."]}